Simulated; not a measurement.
{"formula": "SnP2O3Cl8", "space_group": "P-1", "property": "Bader charges", "method": {"name": "r²SCAN+rVV10, with Bader's analysis of the density", "program": "our DFT code", "known_error": "In our tests on over 100 crystals, our DFT code's and VASP's mean charges of an element differed by 0.01 e in the median, and by about 0.3 e at most, in perchlorates, where our DFT code's match a calculation with all the electrons."}, "notes": ["Sites are numbered by element in the order of the structure's list, and are given only where an element's atoms differ by 0.05 e or more.", "A Bader charge is not an oxidation state: in a salt it's usually smaller, and in an alloy it also counts how the atoms share the space.", "Our own script averages the atoms' charges, and gives any maximum of the density on a bond between two like atoms of a non-metal or metalloid to those atoms.", "The values leave out spin–orbit coupling.", "The remaining notes are on the crystal's structure and ground state.", "In a crystal of molecules, the gap in r²SCAN+rVV10 was typically 35 to 45% narrower than by G₀W₀ in our tests."], "structure": {"cell": {"a": 8.445, "b": 8.792, "c": 10.476, "alpha": 69.9, "beta": 71.09, "gamma": 65.11}, "sites": [["Sn", "2i", 0.094, 0.2085, 0.2598], ["P", "2i", 0.2148, 0.7865, 0.4349], ["P", "2i", 0.2256, 0.8065, 0.8731], ["O", "2i", 0.0528, 0.8094, 0.8639], ["O", "2i", 0.1394, 0.8033, 0.5824], ["O", "2i", 0.1458, 0.9378, 0.3201], ["Cl", "2i", 0.0422, 0.4882, 0.7988], ["Cl", "2i", 0.1826, 0.5865, 0.4114], ["Cl", "2i", 0.2189, 0.7965, 0.0651], ["Cl", "2i", 0.2528, 0.1777, 0.4222], ["Cl", "2i", 0.2777, 0.0156, 0.7572], ["Cl", "2i", 0.3359, 0.1735, 0.0687], ["Cl", "2i", 0.4293, 0.6064, 0.8195], ["Cl", "2i", 0.4795, 0.7194, 0.4017]], "relaxed_in": "r²SCAN+rVV10", "starting_structure": "a measured one from the Crystallography Open Database"}, "values": {"mean_charges_e": {"Sn": 2.4, "P": 3.39, "O": -1.49, "Cl": -0.59}, "charges_of_unlike_sites_e": {"P1": 3.5, "P2": 3.28}, "mean_basin_volumes_Å3": {"Sn": 11.3, "P": 4.4, "O": 15.6, "Cl": 31.8}}, "ground_state": {"method": "r²SCAN+rVV10", "program": "our DFT code", "energy_above_hull_meV_per_atom": 0, "magnetic_order": "none"}, "run_times": {"this_property": ["Our DFT code, r²SCAN+rVV10 single point with Bader charges (28 atoms, 60 k-points): 27 s on 16 vCPUs (AMD EPYC)."]}}